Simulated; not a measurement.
{"fragment": "Al(CH3)2", "formula": "AlC2H6", "covered_by": "Cl*, 6 in the cell, or 6.6 a nm²", "face": "CoAl(110)", "about": "Part of a network of reactions for the thermal atomic layer deposition of CoAl on itself. The slab was cut from the crystal at rev-vdW-DF2's lattice (a = 2.839 Å), and is 6.2 Å thick, with its lowest 50% of atoms held and Al and Co outermost. It's the face that NiAl and RhAl have lowest in rev-vdW-DF2, and its surface energy is 5% above that of CoAl's own lowest, (210), at the middle of the film's range of chemical potentials. In rev-vdW-DF2's tests of this slab with Cl, CO and an adatom, a finer k-mesh than the energies' moved an energy of adsorption by up to 0.02 eV (0.8%), a wider cell (where the site was the same) by 0.006 eV (0.3%), and more held layers by 0.04 eV (1.9%), where the percentages are of those energies' mean size. The clean slab has no moment in rev-vdW-DF2, but r²SCAN+rVV10 has a magnetic state that is 41 meV an atom lower, which isn't used.", "method": "Plane-wave PAW DFT in our DFT code. rev-vdW-DF2 made the structures and vibrations, from starts that learned potentials proposed, and r²SCAN+rVV10, optB88-vdW and RPBE are single points on those structures. optB88-vdW is close kin to rev-vdW-DF2, so their agreement shows little. RPBE has no dispersion, so it binds large fragments too weakly, to the slab and to each other. A star marks what is adsorbed. Energies are electronic, with no zero-point energy unless they say so. PET-MAD ran with D3 dispersion. The slab is Al32Co32, with its lowest 32 atoms held, in a cell of 0.91 nm² by 25 Å, with a dipole correction. Its k-mesh is 2×2 shifted for structures and 3×3 shifted for energies, which are extrapolated from a Gaussian smearing of 0.2 eV. Each energy had a search for lower electronic states. rev-vdW-DF2's also tested for a magnet, and the other methods have spin only where it found one. In a bond or a structure the slab's atoms are marked (s) and the layer's (l), and z is from the slab's highest atom under the layer alone. Atoms count as bonded within 1.22 times the sum of their covalent radii plus 0.1 Å, and hollows of different stacking aren't told apart. Wavenumbers are with the slab held still, so by the reduced mass the stretch of a bond to one of its atoms is too low, by up to about half where that atom is much the lighter. The layer is held still too, so the stretch of a heavy atom's bond to one of its light atoms can be several times too low. The layer's copies are spectators, and whatever the equation names is added to them. Every structure has that same count, which stay whole on the slab but are arranged anew, and its energy is taken against the layer alone, as its own search arranged it, which needn't be the lowest way. What is added can squeeze the spectators into the rest of a small cell, which can cost more than on a wide face at this coverage. Only a metal atom that is added, bare or in a complex, may bond to spectators, and not if one of its ligands is their like. Any other bond to one counts as another species, and so as another step. Whether such a layer would form, or last at a process's temperature, isn't tested here.", "the_layer_alone_in_rev-vdW-DF2": {"copies_by_their_bonds": {"Cl to 2 Al and 1 Co": 2, "Cl to 1 Al and 2 Co": 2, "Cl to 1 Al and 1 Co": 2}}, "known_errors": ["Against 9 binding energies of H, O and small molecules on Ru, Rh and Ir, derived from measurements, the mean absolute error was 0.33 eV (29% of the mean size) in rev-vdW-DF2, 0.49 (43%) in r²SCAN+rVV10, 0.33 (29%) in optB88-vdW and 0.29 (25%) in RPBE. In rev-vdW-DF2, all of them were too strong. RPBE's error is mostly that of NH₃ and two alkanes, which it binds too weakly or not at all. In rev-vdW-DF2, 7 differences between them of over 0.2 eV (0.61 on average) were 25% off, and 100% had the right sign. So rev-vdW-DF2 missed our pass mark (0.2 eV and 25%, with differences under 50% off and 85% right in sign). Trends between faces are barely tested. No measured case had a halogen, a precursor or a large ligand, or was on Mo or a compound.", "In all 26 whole reactions that were checked against tabulated enthalpies (of metal halides, carbonyls and RuO₄), all four methods put the way from the gaseous precursor to the film too far uphill, by a mean 1.6 to 1.9 eV a molecule (47% to 57% of the mean size). Their spread doesn't show this error, and how it's shared among the steps is unknown.", "That check is of clean faces. Among spectators only two values were checked, water's binding among O on Ru and CO's barrier to burning among O on Rh (with 0.44 of a layer, against the measured 0.5), and the mean absolute error was 0.18 eV (20% of the mean size) in rev-vdW-DF2, 0.33 (37%) in r²SCAN+rVV10, 0.18 (21%) in optB88-vdW and 0.27 (30%) in RPBE. These are too few for a pass.", "A lower arrangement may exist. A fragment that is no step's reactant has seldom had such a start.", "Of 161 random states and tops on covered faces, a search twice as long from another seed found one lower by over 0.1 eV for 29 (18%), by 1.12 eV at most, and only a higher one for 25. It found one for 1 of the 2 that had none.", "In 14 random cases with no spin in the narrower cells, VASP's r²SCAN+rVV10 gave the saddles' heights over their two ends within 0.008 eV of this program's on average (1.0% of their mean size), and 0.04 eV at worst."], "search": "The learned potential PET-MAD relaxed 72 starts, and then 32 changes to the lowest. Some were set aside, as it broke up (4 starts); a spectator rose out of contact with the slab (1 start). Another learned potential relaxed the lowest again. DFT relaxed 5 of the proposed structures.", "reaction": "Al(solid) + 2 CH4(g) → Al(CH3)2* + H2(g)", "its_energy_eV": {"covered": {"rev-vdW-DF2": 0.01, "r²SCAN+rVV10": 0.01, "optB88-vdW": -0.26, "RPBE": 0.59, "range": "0.85 eV, 391% of their mean size (0.27 eV without RPBE)", "signs": "differ, but only by RPBE's"}, "clean": {"rev-vdW-DF2": -0.07, "r²SCAN+rVV10": -0.03, "optB88-vdW": -0.21, "RPBE": 0.56}}, "rise_from_the_clean_face_eV": {"rev-vdW-DF2": 0.08, "r²SCAN+rVV10": 0.04, "optB88-vdW": -0.05, "RPBE": 0.03, "range": "0.13 eV, of values near zero (0.13 eV without RPBE)", "signs": "differ"}, "in_rev-vdW-DF2": {"bonded": "it lies clear of the slab; Al to a spectator's Cl (×2)", "bonded_on_the_clean_face": "Al to 2 Al and 2 Co", "bonds_to_the_slab_Å": "none, and the nearest contact is 3.13 Å", "own_bonds_Å": {"Al1–C2": 1.95, "C2–H3": 1.1, "C2–H4": 1.1, "C2–H5": 1.1, "Al1–C6": 1.95, "C6–H7": 1.1, "C6–H8": 1.1, "C6–H9": 1.1}, "bader_charge_e": 0.85, "bader_charges_e": {"Al1": 2.29, "C2": -0.71, "H3": -0.0, "H4": 0.0, "H5": -0.0, "C6": -0.72, "H7": 0.0, "H8": -0.01, "H9": 0.0}, "work_function_eV": {"the_layer_alone": 5.31, "with_it": 5.13}, "wavenumbers_cm-1": "52 90 94 102 126 135 143 235 251 562 590 610 671 698 707 1185 1188 1391 1393 1402 1404 2925 2935 2997 3001 3004 3008", "to_the_nearest_spectators_Å": ["Al1–Cl(l) 2.30", "Al1–Cl(l) 2.31", "H8–Cl(l) 2.93"], "structure_Å": "Al1 0.00 0.00 3.61; C2 1.13 -0.79 4.99; H3 1.57 -0.02 5.64; H4 1.95 -1.38 4.55; H5 0.55 -1.47 5.64; C6 -1.58 1.12 3.85; H7 -2.37 0.57 4.40; H8 -2.02 1.46 2.90; H9 -1.34 2.02 4.44; Cl(l) 1.42 1.15 2.20; Cl(l) -0.61 -1.72 2.20; Cl(l) -2.66 4.11 1.83"}, "notes": ["Al(CH3)2* is bound differently on the clean face (Al to 2 Al and 2 Co), so the two faces' values are of unlike states."], "doubts": ["Some of these results are doubtful; see the notes after them."], "notes_on_the_results": {"doubts": ["In rev-vdW-DF2 3 of 5 starts of Al(CH3)2* on the clean face didn't stay as they were. The lowest of those became Al(CH3)* + CH3*, 0.47 eV below the given state, which may be short-lived."]}, "run_times": ["a search for a fragment's layers with the learned potential PET-MAD (80 atoms): 1,915 s on 16 vCPUs (AMD EPYC).", "anneals by molecular dynamics, and relaxations with a learned potential, and not DFT (70 atoms): 101 s on one shared H100.", "relaxations with a learned potential, and not DFT, 2 runs (70 to 79 atoms): 1 to 2 s each on one shared H100.", "rev-vdW-DF2 relaxation of a slab in our DFT code, 9 runs (70 to 79 atoms): 36 to 231 s each on 16 vCPUs (AMD EPYC, Intel Xeon).", "rev-vdW-DF2 single point on a slab in our DFT code, with a search for lower electronic states, 4 runs (70 to 79 atoms): 26 to 773 s each on 16 vCPUs (AMD EPYC, Intel Xeon).", "a search for a fragment's poses with the learned potential PET-MAD (73 atoms): 508 s on 16 vCPUs (AMD EPYC).", "a search for a fragment's poses among spectators with the learned potential PET-MAD (79 atoms): 252 s on 16 vCPUs (Intel Xeon).", "r²SCAN+rVV10 single point on a slab in our DFT code, with a search for lower electronic states, 2 runs (70 to 79 atoms): 122 to 130 s each on 16 vCPUs (AMD EPYC).", "optB88-vdW single point on a slab in our DFT code, with a search for lower electronic states, 2 runs (70 to 79 atoms): 34 to 54 s each on 16 vCPUs (AMD EPYC).", "RPBE single point on a slab in our DFT code, with a search for lower electronic states, 2 runs (70 to 79 atoms): 25 to 29 s each on 16 vCPUs (AMD EPYC).", "rev-vdW-DF2 force constants of an adsorbate by finite differences in our DFT code, 2 runs (79 atoms): 456 to 660 s each on 16 vCPUs (Intel Xeon)."]}